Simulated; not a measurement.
{"formula": "Co3B7O13Br", "space_group": "F222", "property": "phonon spectrum", "method": {"name": "harmonic phonons by finite displacements in r²SCAN+U", "program": "Our DFT code for the forces and phonopy 4.13 for the interpolation, with our own scripts for the force constants and sums", "known_error": "In our tests of r²SCAN, 11 of 136 crystals with a measured structure had an imaginary mode, and in 7 crystals whose lowest mode was at 20i to 73i cm⁻¹, VASP's lay within 9 cm⁻¹ of it."}, "notes": ["The force constants are from frozen waves at 8 distinct wavevectors, on a superlattice that is at least 17 Å across.", "Its magnetic state has less symmetry than its space group, as has any distortion that comes with it, which can split modes, and where it makes two kinds of one named point, the softer is listed.", "The LO–TO splitting is from Born charges and ε∞ found by perturbation theory in our DFT code with PBEsol+U, on the crystal as relaxed in PBEsol+U, with a U of 3.32 eV on Co, so the longitudinal modes and the highest frequency are less sure than the rest.", "The optical frequencies at Γ are without the shift of the longitudinal modes.", "The zone's boundary is listed only where a wave doubles the cell.", "A negative frequency is an imaginary one.", "Wavevectors q are in the reciprocal axes of the conventional cell.", "The remaining notes are on the crystal's structure and ground state.", "In our tests on oxides, the gap in r²SCAN with a U missed measured ones by 0.5 eV on average, and was about as often too wide as too narrow.", "r²SCAN+U can choose the wrong magnetic order, or give one to a crystal that really has none.", "With a U, an order of the d orbitals can distort a crystal far more than it really does."], "caution": "Some of these results are doubtful; see the notes after them.", "values": {"has_imaginary_modes": true, "most_imaginary_frequency_cm-1": -40, "most_imaginary_at": "q = (0, 1, 0)", "highest_frequency_cm-1": 1284, "optical_frequencies_at_gamma_cm-1": [-34, -31, 30, 66, 75, 78, 79, 83, 112, 113, 114, 153, 171, 176, 179, 186, 189, 190, 200, 201, 202, 206, 215, 219, 236, 238, 239, 239, 239, 258, 261, 262, 301, 302, 304, 325, 334, 341, 347, 348, 349, 369, 373, 374, 374, 389, 405, 406, 408, 417, 419, 436, 444, 452, 463, 464, 477, 479, 481, 494, 494, 494, 515, 515, 516, 556, 556, 556, 575, 577, 578, 602, 606, 609, 612, 617, 621, 624, 625, 627, 645, 680, 680, 680, 682, 682, 683, 727, 752, 754, 803, 806, 807, 810, 814, 819, 874, 875, 882, 885, 887, 898, 939, 962, 962, 962, 965, 967, 969, 969, 970, 973, 976, 978, 978, 988, 994, 1055, 1056, 1056, 1063, 1064, 1067, 1071, 1097, 1098, 1099, 1148, 1150, 1151, 1153, 1157, 1180, 1180, 1180, 1184, 1229, 1233, 1249, 1249, 1250], "highest_longitudinal_frequency_at_gamma_cm-1": 1254, "frequencies_at_zone_boundary_cm-1": {"q = (0, 1, 0)": [-40, -35, 40, 62, 80, 80, 89, 94, 94, 100, 105, 122, 123, 125, 145, 146, 154, 156, 188, 199, 207, 209, 214, 219, 229, 231, 237, 239, 257, 260, 263, 275, 276, 280, 283, 290, 294, 299, 302, 318, 318, 323, 326, 339, 339, 348, 374, 374, 379, 398, 400, 403, 407, 430, 436, 439, 454, 454, 460, 468, 481, 493, 498, 510, 515, 515, 525, 526, 545, 545, 549, 558, 560, 562, 569, 576, 612, 613, 624, 628, 634, 642, 643, 645, 652, 664, 665, 724, 727, 738, 763, 769, 776, 781, 782, 792, 820, 830, 852, 861, 864, 865, 866, 878, 889, 939, 946, 948, 964, 965, 969, 971, 973, 975, 978, 978, 980, 981, 984, 1008, 1043, 1048, 1052, 1080, 1081, 1102, 1119, 1119, 1124, 1125, 1130, 1137, 1154, 1161, 1166, 1187, 1187, 1189, 1199, 1216, 1232, 1236, 1239, 1284], "q = (1, 0, 0)": [-39, -17, 25, 66, 80, 84, 85, 94, 95, 98, 101, 123, 124, 126, 141, 145, 156, 157, 189, 202, 210, 212, 212, 215, 230, 230, 231, 242, 256, 262, 264, 278, 279, 280, 285, 287, 293, 300, 300, 318, 318, 319, 329, 335, 336, 350, 376, 377, 378, 398, 399, 401, 403, 429, 435, 443, 452, 458, 459, 469, 486, 493, 493, 512, 515, 524, 525, 526, 544, 546, 547, 558, 559, 561, 565, 577, 612, 613, 622, 625, 635, 643, 643, 644, 652, 663, 664, 725, 725, 738, 766, 773, 780, 780, 783, 788, 819, 825, 856, 858, 862, 864, 867, 883, 886, 939, 947, 947, 962, 962, 970, 973, 973, 974, 976, 977, 980, 982, 984, 1009, 1041, 1052, 1054, 1079, 1080, 1102, 1118, 1118, 1120, 1129, 1136, 1137, 1153, 1159, 1167, 1187, 1187, 1191, 1202, 1214, 1230, 1236, 1238, 1283], "q = (0, 0, 1)": [-36, -23, 20, 66, 79, 84, 86, 94, 96, 97, 99, 122, 122, 128, 146, 148, 151, 155, 188, 201, 202, 209, 214, 225, 231, 233, 235, 238, 258, 259, 260, 274, 275, 282, 283, 290, 295, 298, 299, 319, 320, 325, 330, 341, 342, 347, 373, 374, 376, 398, 398, 403, 413, 429, 439, 445, 450, 453, 455, 467, 477, 498, 499, 510, 515, 516, 518, 524, 544, 546, 551, 557, 559, 566, 568, 575, 613, 613, 625, 630, 635, 642, 643, 646, 650, 664, 666, 726, 726, 739, 762, 763, 770, 785, 786, 791, 826, 830, 847, 864, 864, 865, 867, 872, 892, 938, 946, 946, 966, 968, 969, 969, 973, 976, 978, 979, 979, 982, 984, 1007, 1044, 1047, 1049, 1081, 1082, 1101, 1118, 1122, 1125, 1125, 1131, 1132, 1156, 1164, 1165, 1186, 1187, 1191, 1194, 1219, 1233, 1237, 1239, 1284], "q = (1/2, 1/2, 1/2)": [23, 38, 43, 46, 75, 75, 84, 86, 87, 90, 117, 117, 138, 140, 141, 142, 184, 185, 186, 188, 191, 193, 200, 202, 228, 230, 233, 236, 238, 239, 265, 266, 274, 278, 279, 281, 304, 305, 311, 314, 335, 336, 342, 344, 345, 346, 349, 351, 402, 403, 407, 408, 417, 417, 451, 452, 463, 464, 468, 468, 485, 486, 489, 490, 516, 518, 524, 525, 527, 527, 571, 572, 575, 576, 577, 578, 611, 612, 620, 621, 622, 623, 644, 644, 666, 667, 702, 703, 704, 705, 774, 775, 779, 781, 783, 785, 835, 836, 840, 840, 850, 850, 912, 913, 916, 917, 918, 918, 968, 968, 969, 972, 974, 974, 982, 982, 985, 985, 1003, 1004, 1054, 1055, 1061, 1063, 1064, 1064, 1125, 1127, 1129, 1132, 1132, 1134, 1154, 1154, 1174, 1174, 1178, 1178, 1232, 1233, 1234, 1235, 1248, 1250]}, "dispersion_cm-1": {"(ζ, 0, 0)": {"ζ = 0": [-34, 0, 0, 0, 20, 30, 66, 75, 78, 79, 83, 112, 113, 114, 153, 171, 176, "…", 1231, 1249, 1249, 1250, 1252], "ζ = 1/2*": [-36, 27, 41, 63, 65, 67, 74, 79, 84, 89, 92, 112, 113, 142, 154, "…", 1222, 1243, 1244, 1244, 1273], "ζ = 1": [-39, -17, 25, 66, 79, 84, 85, 94, 95, 98, 101, 123, 124, 126, 141, "…", 1214, 1230, 1236, 1238, 1283]}, "(0, ζ, 0)": {"ζ = 0": [-34, -31, 0, 0, 0, 46, 66, 75, 78, 79, 84, 112, 113, 114, 153, 171, 176, "…", 1232, 1248, 1249, 1250, 1253], "ζ = 1/2*": [-40, -35, 55, 64, 65, 66, 73, 79, 79, 91, 95, 112, 113, 140, 157, "…", 1224, 1243, 1244, 1245, 1272], "ζ = 7/12*": [-40, -35, 51, 63, 73, 74, 78, 79, 80, 95, 97, 112, 113, 136, 156, "…", 1222, 1241, 1242, 1244, 1276], "ζ = 1": [-40, -35, 40, 62, 80, 80, 89, 94, 95, 100, 105, 122, 123, 125, 145, "…", 1216, 1232, 1236, 1239, 1284]}, "(0, 0, ζ)": {"ζ = 0": [-31, 0, 0, 0, 10, 30, 66, 75, 78, 79, 83, 112, 113, 114, 153, 171, 176, "…", 1233, 1249, 1249, 1250, 1251], "ζ = 1/2*": [-36, 18, 39, 59, 66, 67, 72, 79, 85, 88, 91, 112, 114, 140, 157, "…", 1226, 1243, 1244, 1245, 1272], "ζ = 2/3*": [-37, 19, 22, 65, 78, 79, 80, 83, 87, 94, 95, 113, 115, 134, 156, "…", 1222, 1239, 1241, 1242, 1278], "ζ = 1": [-36, -23, 21, 66, 79, 84, 86, 94, 96, 97, 99, 122, 122, 128, 146, "…", 1219, 1233, 1237, 1239, 1284]}}, "density_of_states": {"bin_width_cm-1": 100, "percent_of_modes": [6, 8, 10, 10, 10, 9, 8, 6, 6, 11, 5, 8, 4], "percent_imaginary": 0.8}, "mean_frequency_cm-1": null, "zero_point_energy_meV_per_atom": null, "vibrational_entropy_J_per_K_mol_atoms": null, "isochoric_heat_capacity_J_per_K_mol_atoms": null}, "structure": {"cell": {"a": 12.067, "b": 12.085, "c": 12.095}, "sites": [["Co", "8e", 0.2411, 0, 0], ["Co", "8f", 0, 0.2646, 0], ["Co", "8g", 0, 0, 0.242], ["B", "8h", 0.25, 0.25, 0.0002], ["B", "8i", 0.25, 0.5004, 0.25], ["B", "8j", 0.0003, 0.25, 0.25], ["B", "16k", 0.17, 0.1693, 0.33], ["B", "16k", 0.1695, 0.1704, 0.8304], ["O", "4c", 0.25, 0.25, 0.25], ["O", "4d", 0.25, 0.25, 0.75], ["O", "16k", 0.0697, 0.1532, 0.7694], ["O", "16k", 0.0702, 0.2304, 0.3469], ["O", "16k", 0.1528, 0.0695, 0.269], ["O", "16k", 0.1525, 0.2311, 0.9304], ["O", "16k", 0.2304, 0.0702, 0.847], ["O", "16k", 0.2309, 0.1525, 0.4301], ["Br", "4a", 0, 0, 0], ["Br", "4b", 0, 0, 0.5]], "relaxed_in": "r²SCAN+U (U = 2.3 eV on Co)", "starting_structure": "a calculated one from the Materials Cloud three-dimensional crystals database, as copied in the data set Massive Atomic Diversity"}, "ground_state": {"method": "r²SCAN+U", "program": "our DFT code", "energy_above_hull_meV_per_atom": 9, "magnetic_order": "antiferromagnetic"}, "notes_on_the_results": {"notes": ["There are imaginary modes at 4 of the 8 wavevectors that were calculated. The lowest calculated mode is 40i cm⁻¹ at the zone-boundary point q = (0, 1, 0). It has 68% of its kinetic energy on Co and 28% on Br, and moves the atoms mostly along c. Co moves furthest. So the crystal would distort at 0 K, unless zero-point motion prevents it. Heat can make such a structure stable, which harmonic phonons can't show.", "The sums over the modes don't count as values, since they need every mode to be real. With every imaginary mode, which is 0.8% of all, taken as a real one of the same size, the sums over the zone give a mean frequency of 607 cm⁻¹, a zero-point energy of 112.9 meV per atom, and at 298 K an entropy of 12.8 and a heat capacity of 13.6 J/(K·mol of atoms).", "The forces are those of its calculated antiferromagnetic order at 0 K.", "Its d or f orbitals are ordered, and how its modes split depends on which of their states the search found.", "The dispersion's lines are in the reciprocal axes of the conventional cell, and run from Γ up to the wave that doubles the primitive cell. A point with * is interpolated, which is least sure for the lowest branches, and can make a real mode imaginary. At ζ = 0 the longitudinal modes have their shift for that direction. A mode with * that lies below the lowest calculated one may be the interpolation's own error. The moments make some equivalent directions unlike. Each line is only one of those, and its indices don't say which. Only the lowest and the highest modes are listed, and … stands for the rest.", "The remaining notes are on the crystal's structure and ground state.", "The crystal's relaxation began in space group F-43c with 48 atoms in the primitive cell, and didn't keep that symmetry.", "The crystal lies 9 meV per atom above another structure of this formula, in space group Pca2_1."]}, "run_times": {"this_property": ["Our DFT code, r²SCAN+U single point, 1297 runs (spin-polarised): from 46 s (48 atoms, 32 k-points) to 4.5 min (96 atoms, 16 k-points) on 16 vCPUs, summing to 43 h.", "Our DFT code, PBEsol+U single point, 4 runs (48 atoms, spin-polarised): from 23 s (24 k-points) to 34 s (3×3×3 k-mesh) on 16 vCPUs (AMD EPYC), summing to 1.9 min.", "Our DFT code, PBEsol+U search for the lowest filling of the orbitals (48 atoms, 2×2×2 k-mesh, spin-polarised, light settings): 84 s on 16 vCPUs (AMD EPYC).", "Our DFT code, PBEsol+U search for the lowest filling of the orbitals (48 atoms, 6 k-points, spin-polarised, light settings): 2.2 min on 4 vCPUs (AMD EPYC).", "Our DFT code, PBEsol+U relaxation, 3 runs (48 atoms, spin-polarised): from 87 s (24 k-points, 10 steps) to 6.2 min (3×3×3 k-mesh, 20 steps) on 16 vCPUs (AMD EPYC), summing to 9.2 min.", "Our DFT code, PBEsol+U single point with band energies, 3 runs (48 atoms, 96 k-points, spin-polarised): from 1.7 min (bands at 15 k-points) to 3.3 min (bands at 122 k-points) on 16 vCPUs (AMD EPYC), summing to 7.7 min.", "Our DFT code, PBEsol+U DFPT permittivity and Born charges with their ground state (48 atoms, 48 k-points, spin-polarised): 43 min on 16 vCPUs (AMD EPYC).", "phonopy, phonon spectrum and thermal properties from given force constants (48 atoms): 32 s on 4 vCPUs (AMD EPYC).", "phonopy, phonon density of states from given force constants (48 atoms): 11 s on 4 vCPUs (AMD EPYC).", "phonopy, phonon dispersion from given force constants (48 atoms): 4 s on 4 vCPUs (Intel Xeon).", "Together these used 699 vCPU-hours."]}}